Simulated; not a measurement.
{"formula": "PtTe", "space_group": "R-3m", "property": "sound speeds, the Debye temperature, and rough estimates of the thermal conductivity", "method": {"name": "Christoffel's equation for sound, starting from the crystal as relaxed in vdW-DF-cx", "program": "VASP 6.6.1", "run_in": "vdW-DF-cx", "by_quantity": ["Debye temperature, longitudinal speed of sound, transverse speed of sound: vdW-DF-cx, from the elastic constants"], "in_general": "The elastic constants, from strained cells in the ground state's own method, give the speeds and the Debye temperature. Cahill's model gives the conductivity of a glass, and Slack's formula a rough one for the crystal, with no scattering calculated and the anharmonicity guessed from Poisson's ratio. In our test on 51 measured crystals, with r²SCAN's elastic constants, Slack's was typically off by a factor of 2.6, either way. The ground state's own program gives the stresses. Our own scripts fit the elastic constants to them, and apply the published formulas."}, "structure": {"cell": {"a": 3.973, "c": 19.905}, "sites": [["Pt", "6c", 0, 0, 0.1303], ["Te", "6c", 0, 0, 0.4012]], "relaxed_in": "vdW-DF-cx", "starting_structure": "a measured one from the Crystallography Open Database"}, "values": {"longitudinal_sound_speed_of_a_polycrystal_in_km/s": 3.08, "shear_sound_speed_of_a_polycrystal_in_km/s": 1.57, "Debye_mean_of_the_sound_speeds_in_km/s": 1.71, "highest_sound_speed_in_any_direction_in_km/s": 3.63, "lowest_sound_speed_in_any_direction_in_km/s": 1.2, "acoustic_impedance_of_a_polycrystal_in_MRayl": 36.3, "Debye_temperature_from_the_elastic_constants_in_K": 180, "least_lattice_thermal_conductivity_at_300_K_by_Cahill's_model_in_W/(m_K)": 0.42, "lattice_thermal_conductivity_at_300_K_by_Slack's_formula_in_W/(m_K)": null}, "notes_on_the_results": {"notes": ["Sound, from the elastic constants by VASP's vdW-DF-cx: in a polycrystal 3.08 km/s lengthwise and 1.57 in shear, from a bulk modulus of 72.8 GPa, a shear modulus of 29.2 GPa and a density of 11.81 g/cm³. Its acoustic impedance is 36.3 MRayl.", "The three waves' speeds in km/s are 3.48, 2.09 and 1.20 along a; 2.53, 1.67 and 1.67 along c. Over all directions they range from 1.20 to 3.63.", "Debye temperature: 180 K, from a mean speed of 1.71 km/s, which is over the single crystal's directions and weights the slowest waves most.", "Cahill's model gives 0.42 W/(m K) at 300 K for the conductivity that its lattice would have as a glass, which is roughly the least that it could have.", "In vdW-DF-cx it is a metal, whose electrons carry and scatter heat, so Slack's estimate is left out."]}, "run_times": {"this_calculation": ["The learned potential PET-OMat, finite-difference Hessian to precondition DFT's relaxation, 4 runs (4 atoms): 14 to 20 s each on 4 vCPUs (AMD EPYC), summing to 69 s.", "VASP, vdW-DF-cx relaxation in a fixed cell for the elastic constants, 4 runs (4 atoms, 19×19×19 k-mesh): from 38 min to 51 min (both of those: 3 steps) on 16 vCPUs, summing to 2.9 h.", "Together these used 46 vCPU-hours."]}}